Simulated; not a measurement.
{"fragment": "Ir(C2H4)2Cp", "formula": "IrC9H13", "covered_by": "O*, 14 in the cell, or 7.7 a nm²", "abbreviations": {"Cp": "cyclopentadienyl, C5H5"}, "face": "Ir(211)", "about": "Part of a network of reactions for the thermal atomic layer deposition of Ir on itself. The slab was cut from the crystal at rev-vdW-DF2's lattice (a = 3.859 Å), and is 8.5 Å thick, with its lowest 50% of atoms held. It has (111) terraces three atoms wide, between (100) steps. In rev-vdW-DF2's tests of this slab with Cl, CO and an adatom, a finer k-mesh than the energies' moved an energy of adsorption by up to 0.008 eV (0.4%), a wider cell (where the site was the same) by 0.009 eV (0.5%), and more held layers by 0.02 eV (1.2%), where the percentages are of those energies' mean size.", "method": "Plane-wave PAW DFT in our DFT code. rev-vdW-DF2 made the structures and vibrations, from starts that learned potentials proposed, and r²SCAN+rVV10, optB88-vdW and RPBE are single points on those structures. optB88-vdW is close kin to rev-vdW-DF2, so their agreement shows little. RPBE has no dispersion, so it binds large fragments too weakly, to the slab and to each other. A star marks what is adsorbed. Energies are electronic, with no zero-point energy unless they say so. PET-MAD ran with D3 dispersion. The slab is Ir120, with its lowest 60 atoms held, in a cell of 1.82 nm² by 30 Å, with a dipole correction. Its k-mesh is 2×2 shifted for structures and 2×2 shifted for energies, which are extrapolated from a Gaussian smearing of 0.2 eV. Each energy had a search for lower electronic states. rev-vdW-DF2's also tested for a magnet, and the other methods have spin only where it found one. In a bond or a structure the slab's atoms are marked (s) and the layer's (l), and z is from the slab's highest atom under the layer alone. Atoms count as bonded within 1.22 times the sum of their covalent radii plus 0.1 Å, and hollows of different stacking aren't told apart. Wavenumbers are with the slab held still, so by the reduced mass the stretch of a bond to one of its atoms is too low, by up to about half where that atom is much the lighter. The layer is held still too, so the stretch of a heavy atom's bond to one of its light atoms can be several times too low. The layer's copies are spectators, and whatever the equation names is added to them. Every structure has that same count, which stay whole on the slab but are arranged anew, and its energy is taken against the layer alone, as its own search arranged it, which needn't be the lowest way. What is added can squeeze the spectators into the rest of a small cell, which can cost more than on a wide face at this coverage. Only a metal atom that is added, bare or in a complex, may bond to spectators, and not if one of its ligands is their like. Any other bond to one counts as another species, and so as another step. Whether such a layer would form, or last at a process's temperature, isn't tested here.", "the_layer_alone_in_rev-vdW-DF2": {"copies_by_their_bonds": {"O to 2 Ir": 10, "O to 3 Ir": 4}}, "known_errors": ["Against 9 binding energies of H, O and small molecules on Ru, Rh and Ir, derived from measurements, the mean absolute error was 0.33 eV (29% of the mean size) in rev-vdW-DF2, 0.49 (43%) in r²SCAN+rVV10, 0.33 (29%) in optB88-vdW and 0.29 (25%) in RPBE. In rev-vdW-DF2, all of them were too strong. RPBE's error is mostly that of NH₃ and two alkanes, which it binds too weakly or not at all. In rev-vdW-DF2, 7 differences between them of over 0.2 eV (0.61 on average) were 25% off, and 100% had the right sign. So rev-vdW-DF2 missed our pass mark (0.2 eV and 25%, with differences under 50% off and 85% right in sign). Trends between faces are barely tested. No measured case had a halogen, a precursor or a large ligand, or was on Mo or a compound.", "In all 26 whole reactions that were checked against tabulated enthalpies (of metal halides, carbonyls and RuO₄), all four methods put the way from the gaseous precursor to the film too far uphill, by a mean 1.6 to 1.9 eV a molecule (47% to 57% of the mean size). Their spread doesn't show this error, and how it's shared among the steps is unknown.", "That check is of clean faces. Among spectators only two values were checked, water's binding among O on Ru and CO's barrier to burning among O on Rh (with 0.44 of a layer, against the measured 0.5), and the mean absolute error was 0.18 eV (20% of the mean size) in rev-vdW-DF2, 0.33 (37%) in r²SCAN+rVV10, 0.18 (21%) in optB88-vdW and 0.27 (30%) in RPBE. These are too few for a pass.", "A lower arrangement may exist. A fragment that is no step's reactant has seldom had such a start.", "Of 161 random states and tops on covered faces, a search twice as long from another seed found one lower by over 0.1 eV for 29 (18%), by 1.12 eV at most, and only a higher one for 25. It found one for 1 of the 2 that had none.", "In 14 random cases with no spin in the narrower cells, VASP's r²SCAN+rVV10 gave the saddles' heights over their two ends within 0.008 eV of this program's on average (1.0% of their mean size), and 0.04 eV at worst."], "search": "The learned potential PET-MAD relaxed 56 starts, and then 48 changes to the lowest. The starts brought the free molecule down onto the layer or into a hole in it, or took its poses from the clean face, so a lower form may lie behind a barrier. One more had DFT's state on the clean face, held while the spectators settled. Another learned potential relaxed the lowest again. DFT relaxed 7 of the proposed structures. The given state is from one that was taken from the path of a step.", "reaction": "Ir(C2H4)2Cp(g) → Ir(C2H4)2(Cp)*", "its_energy_eV": {"covered": {"rev-vdW-DF2": -1.96, "r²SCAN+rVV10": -2.32, "optB88-vdW": -2.19, "RPBE": -0.23, "range": "2.09 eV, 125% of their mean size (0.36 eV without RPBE)", "signs": "agree"}}, "entrance": "PET-MAD pressed the molecule through the layer onto the slab and lifted it off in several ways, and DFT relaxed only the highest point of the lowest one or two, with the height of its centre held and springs that keep its bonds from stretching far, which can raise it. A point whose layer then moved by over 0.8 Å is passed over, so the easiest way in may be lower. It lay 2.4 Å from the slab, and at 0.05 eV against the free molecule in rev-vdW-DF2. So no clear barrier over the gas was seen, but the potential may hide one further in. In rev-vdW-DF2 it takes 2.1 eV/Å to hold it there, so it's on a steep slope, and the top lies elsewhere. The layer moved by up to 0.5 Å in that relaxation, so a point further in may lie higher.", "in_rev-vdW-DF2": {"bonded": "C to 1 Ir", "bonded_on_the_clean_face": "Ir to 5 Ir; C to 1 Ir (×6); H to 1 Ir", "bonds_to_the_slab_Å": {"C14–Ir(s)": [2.22]}, "own_bonds_Å": {"Ir1–C2": 2.16, "Ir1–C5": 2.18, "C2–C5": 1.41, "Ir1–C8": 2.15, "Ir1–C11": 2.17, "C8–C11": 1.42, "Ir1–C16": 2.25, "C14–C16": 1.49, "Ir1–C18": 2.24, "C16–C18": 1.42, "Ir1–C20": 2.2, "C18–C20": 1.44, "Ir1–C22": 2.2, "C14–C22": 1.48, "C20–C22": 1.42}, "bader_charge_e": 0.72, "bader_charges_e": {"Ir1": 0.58, "C2": -0.11, "C5": -0.11, "C8": -0.07, "C11": -0.09, "C14": -0.11, "C16": -0.1, "C18": -0.03, "C20": -0.07, "C22": -0.08}, "work_function_eV": {"the_layer_alone": 6.82, "with_it": 5.22}, "wavenumbers_cm-1": "28 34 48 72 83 95 110 115 170 196 204 235 327 342 380 400 406 476 498 555 560 709 726 765 797 802 805 838 866 896 912 922 925 930 966 971 986 994 998 1009 1037 1054 1081 1176 1195 1203 1214 1225 1253 1344 1373 1401 1407 1431 1482 1490 2956 3021 3022 3029 3046 3098 3103 3118 3118 3131 3134 3146 3159", "to_the_nearest_spectators_Å": ["H23–O(l) 2.47", "H7–O(l) 2.49", "H13–O(l) 2.73"], "structure_Å": "Ir1 0.00 0.00 3.64; C2 -1.84 0.82 4.42; H3 -2.65 0.51 3.75; H4 -1.97 0.56 5.47; C5 -1.01 1.89 4.04; H6 -0.45 2.45 4.78; H7 -1.21 2.40 3.09; C8 -0.05 -1.37 5.30; H9 -0.46 -0.89 6.19; H10 0.94 -1.82 5.46; C11 -0.90 -1.87 4.29; H12 -1.98 -1.79 4.38; H13 -0.57 -2.68 3.64; C14 0.73 0.26 1.26; H15 -0.33 0.39 0.99; C16 1.24 1.26 2.25; H17 1.13 2.33 2.16; C18 2.11 0.62 3.18; H19 2.76 1.12 3.89; C20 1.95 -0.80 3.02; H21 2.48 -1.57 3.57; C22 1.00 -1.01 1.97; H23 0.63 -1.98 1.66; Ir(s) 1.55 0.38 -0.79; O(l) 1.33 -3.87 0.22; O(l) -2.88 2.20 1.26; O(l) -1.94 -3.13 1.32"}, "notes": ["Ir(C2H4)2(Cp)* is bound differently on the clean face (Ir to 5 Ir; C to 1 Ir (×6); H to 1 Ir), so the two faces' values are of unlike states."], "doubts": ["Some of these results are doubtful; see the notes after them."], "notes_on_the_results": {"doubts": ["Ir(C2H4)2(Cp)* on the clean face has a ring that lies on the slab, and holds its Ir by only one carbon, so it's well on the way to splitting.", "In rev-vdW-DF2 1 of 5 starts of Ir(C2H4)2(Cp)* on the clean face didn't stay as they were. The lowest of those became Ir(CH2CH)(C2H4)(Cp)* + H*, 0.21 eV above the given state, which may be short-lived.", "On PET-MAD 14 of 112 starts of Ir(C2H4)2(Cp)* on the clean face broke up, so it may split as it lands. Its state is only the lowest that stayed whole."]}, "run_times": ["a search for a fragment's layers with the learned potential PET-MAD (158 atoms): 4,424 s on 16 vCPUs (AMD EPYC).", "anneals by molecular dynamics, and relaxations with a learned potential, and not DFT (134 atoms): 85 s on one shared H100.", "relaxations with a learned potential, and not DFT, 2 runs (134 to 157 atoms): 1 to 4 s each on one shared H100.", "rev-vdW-DF2 relaxation of a slab in our DFT code, 11 runs (134 to 157 atoms): 183 to 5,325 s each on 16 vCPUs (AMD EPYC, Intel Xeon).", "rev-vdW-DF2 single point on a slab in our DFT code, with a search for lower electronic states, 5 runs (134 to 157 atoms): 190 to 1,810 s each on 16 vCPUs (AMD EPYC, Intel Xeon).", "a search for a fragment's poses with the learned potential PET-MAD (143 atoms): 3,011 s on 16 vCPUs (Intel Xeon).", "a search for a fragment's poses among spectators with the learned potential PET-MAD (157 atoms): 1,896 s on 16 vCPUs (Intel Xeon).", "a search for spectators' places around a held fragment with the learned potential PET-MAD (157 atoms): 264 s on 16 vCPUs (AMD EPYC).", "r²SCAN+rVV10 single point on a slab in our DFT code, with a search for lower electronic states, 3 runs (134 to 157 atoms): 384 to 558 s each on 16 vCPUs (AMD EPYC, Intel Xeon).", "optB88-vdW single point on a slab in our DFT code, with a search for lower electronic states, 3 runs (134 to 157 atoms): 127 to 206 s each on 16 vCPUs (AMD EPYC).", "RPBE single point on a slab in our DFT code, with a search for lower electronic states, 3 runs (134 to 157 atoms): 87 to 120 s each on 16 vCPUs (AMD EPYC, Intel Xeon).", "rev-vdW-DF2 force constants of an adsorbate by finite differences in our DFT code, 4 runs (157 atoms): 1,672 to 5,486 s each on 16 vCPUs (AMD EPYC, Intel Xeon).", "rev-vdW-DF2 relaxation with a molecule's height held in our DFT code, with the learned potential PET-MAD choosing the steps, 2 runs (157 atoms): 934 to 938 s each on 16 vCPUs (AMD EPYC)."]}